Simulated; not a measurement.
{"formula": "SrWO4", "space_group": "P4/nbm", "property": "lattice thermal conductivity", "of": {"temperature_K": 300}, "method": {"name": "harmonic phonons by finite displacements in r²SCAN", "program": "Our DFT code for the forces and phonopy 4.13 for the interpolation, with our own scripts for the force constants and sums", "known_error": "In our tests of r²SCAN, 11 of 136 crystals with a measured structure had an imaginary mode, and in 7 crystals whose lowest mode was at 20i to 73i cm⁻¹, VASP's lay within 9 cm⁻¹ of it."}, "notes": ["The values leave out spin–orbit coupling.", "The remaining notes are on the crystal's structure and ground state.", "In a wide-gap oxide of Ti, V, Nb, Ta, Mo or W, the gap in r²SCAN is typically 0 to 15% below the measured edge of absorption, by our tests."], "caution": "Some of these results are doubtful; see the notes after them.", "structure": {"origin_choice": 2, "cell": {"a": 5.864, "c": 5.079}, "sites": [["Sr", "2a", 0.25, 0.25, 0], ["W", "2d", 0.75, 0.25, 0.5], ["O", "8m", 0.0825, 0.9175, 0.2777]], "relaxed_in": "r²SCAN", "starting_structure": "a guess, made by putting other elements into another crystal's structure, and relaxing or resizing it with learned potentials"}, "values": {"conductivity_W_per_m_K": null}, "ground_state": {"method": "r²SCAN", "program": "our DFT code", "energy_above_hull_meV_per_atom": 46, "magnetic_order": "none"}, "notes_on_the_results": {"notes": ["No conductivity was calculated, since the Boltzmann equation needs every phonon to be real.", "There are imaginary modes at 1 of the 7 wavevectors that were calculated. The lowest calculated mode is 30i cm⁻¹ at A. It has 73% of its kinetic energy on W, 14% on Sr and 13% on O, and moves the atoms mostly perpendicular to c. W moves furthest. So the crystal would distort at 0 K, unless zero-point motion prevents it. Heat can make such a structure stable, which harmonic phonons can't show.", "The remaining notes are on the crystal's structure and ground state.", "The crystal's relaxation began in space group P2/c with 12 atoms in the primitive cell, and ended within 0.03 Å of the higher symmetry of space group P4/nbm.", "The crystal lies 46 meV per atom above another structure of this formula, one from the Materials Project in space group I4_1/a."]}, "run_times": {"this_property": ["Our DFT code, r²SCAN single point, 28 runs: from 9 s (12 atoms, 64 k-points) to 32 s (24 atoms, 32 k-points) on 4 vCPUs (AMD EPYC), summing to 11 min.", "Our DFT code, r²SCAN single point, 11 runs (48 atoms, 16 k-points): 19 to 27 s each on 16 vCPUs (AMD EPYC), summing to 4.5 min.", "Our DFT code, r²SCAN DFPT permittivity and Born charges with their ground state (12 atoms, 48 k-points, further k-points of its own for the field's response): 16 s on 4 vCPUs (AMD EPYC).", "phonopy, phonon spectrum and thermal properties from given force constants (12 atoms): 2 s on 4 vCPUs (AMD EPYC).", "phonopy, phonon density of states from given force constants (12 atoms): 1 s on 4 vCPUs (AMD EPYC).", "Together these used 2.0 vCPU-hours."]}}